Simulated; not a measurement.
{"formula": "Rb2BaAcF8", "space_group": "I-4m2", "property": "band gap", "method": {"name": "HSE06, without phonons or spin–orbit coupling", "program": "dft", "known_error": "We have no test on such magnets, and in our tests on 44 magnetic insulators of 3d metals HSE06 missed the measured gap by 0.7 eV on average."}, "notes": ["The least direct gap is taken within one spin.", "HSE06 with spin–orbit coupling isn't set up here for magnets.", "Spin–orbit coupling, which is left out, may change this gap.", "Coordinates of k are in the reciprocal axes of the conventional cell.", "The remaining notes are on the crystal's structure and ground state.", "r²SCAN can give a metal moments that are too large, or that the real one lacks, and can choose the wrong order."], "caution": "The crystal's structure or ground state is in some doubt; see the notes after the results.", "values": {"band_gap_eV": 0.14, "gap_type": "indirect", "valence_top_at": "zone-boundary point k = (0, 0, 1)", "conduction_bottom_at": "zone-boundary point k = (0.5, 0.5, 0.5)", "least_direct_gap_eV": 0.2, "least_direct_gap_at": "Γ", "band_gap_with_spin_orbit_eV": null, "sizes_of_the_largest_moments_within_atomic_spheres_μB": {"F": 0.13}}, "structure": {"cell": {"a": 6.304, "c": 12.417}, "sites": [["Rb", "2a", 0, 0, 0], ["Rb", "2c", 0, 0.5, 0.25], ["Ba", "2b", 0, 0, 0.5], ["Ac", "2d", 0, 0.5, 0.75], ["F", "16j", 0.2147, 0.2606, 0.6301]], "relaxed_in": "r²SCAN", "starting_structure": "a calculated one from the Alexandria database"}, "ground_state": {"method": "r²SCAN", "program": "dft", "energy_above_hull_meV_per_atom": 81, "band_gap_eV": 0.0, "band_gap_with_spin_orbit_eV": 0.0, "magnetic_order": "ferromagnetic", "kind_of_order_is_decided_in_this_method": false}, "notes_on_the_results": {"notes": ["Both edges belong to the minority spin.", "The remaining notes are on the crystal's structure and ground state.", "The magnetic order is undecided, since a rougher run with opposed spins, which are slight within the atomic spheres, ended near or below parallel spins and wasn't followed up.", "The ground state's Fermi level lies less than 0.1 eV below a gap of about 7.3 eV, with 1 hole between them for every 12 atoms. The crystal's carriers and moments are those of holes in its anions' p bands. A functional without exact exchange spreads such holes too far, and so can a hybrid on the same symmetric structure. A real crystal would probably trap them, on single anions or in bonds between two, and not be a magnetic metal.", "Spin–orbit coupling takes the ground state's density of states at the Fermi level from 1.17 to 0.94 per eV per atom. So large a change may come from a sharp peak, and is then unreliable."]}, "run_times": {"this_property": ["HSE06 single point with band energies, 2 runs (12 atoms, 75 k-points, spin-polarised): 90 s (bands at 11 k-points) and 1.8 min (bands at 3 k-points) on 32 vCPUs (Intel Xeon)."]}}